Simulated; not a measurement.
{"formula": "As2P", "space_group": "Cm", "property": "piezoelectric response", "method": {"name": "r²SCAN+rVV10, from the Berry phases and stresses of strained cells, the Born charges and the vibrations at Γ, at 0 K, with the response to a field in r²SCAN", "program": "dft", "known_error": "In our tests of r²SCAN on three crystals like wurtzite, d₃₃ was 2 to 20% from the measured one, and a soft crystal's coefficients, or those whose electrons' and atoms' parts largely cancel, can be much further off."}, "notes": ["The coefficients are the independent ones of one domain, in Voigt's notation, with x along a and y in the plane of a and b. e is for a held strain, and d for a free crystal. Both change sign in the inverted crystal."], "caution": "The crystal's structure or ground state is in some doubt; see the notes after the results.", "values": {"largest_longitudinal_e_C_per_m2": 0.12, "largest_longitudinal_d_pC_per_N": 5.1, "largest_shear_d_pC_per_N": 5.5, "size_of_hydrostatic_d_pC_per_N": 3.6, "largest_longitudinal_g_mV_m_per_N": 54.0, "largest_thickness_coupling_k2_percent": 0.6, "largest_shear_thickness_coupling_k2_percent": 0.7, "largest_clamped_film_e31f_C_per_m2": 0.24, "largest_harvesting_figure_GPa": 0.5, "e_C_per_m2": {"e11": -0.09, "e12": 0.03, "e13": 0.01, "e15": 0.03, "e24": 0.0, "e26": -0.04, "e31": 0.05, "e32": -0.17, "e33": 0.09, "e35": -0.02}, "d_pC_per_N": {"d11": -2.8, "d12": 0.3, "d13": 0.1, "d15": 4.0, "d24": 0.7, "d26": -4.1, "d31": 1.5, "d32": -2.0, "d33": 3.2, "d35": -3.0}, "elastic_constants_GPa": {"C11": 43.3, "C12": 9.3, "C13": 6.8, "C22": 145, "C23": 32.7, "C33": 49.4, "C44": 41.5, "C55": 12.6, "C66": 11.0, "C15": 6.4, "C25": 1.6, "C35": 3.3, "C46": 6.1}}, "structure": {"cell": {"a": 11.093, "b": 3.514, "c": 8.303, "beta": 121.57}, "sites": [["As", "2a", 0, 0, 0], ["As", "2a", 0.1767, 0, 0.646], ["As", "2a", 0.3685, 0, 0.5766], ["As", "2a", 0.7871, 0, 0.3364], ["P", "2a", 0.5405, 0, 0.2168], ["P", "2a", 0.7522, 0, 0.869]], "relaxed_in": "r²SCAN+rVV10", "starting_structure": "a calculated one from the Alexandria database"}, "ground_state": {"method": "r²SCAN+rVV10", "program": "dft", "energy_above_hull_meV_per_atom": 41, "magnetic_order": "none"}, "notes_on_the_results": {"notes": ["The longitudinal e is largest in size along (x, y, z) = (−0.87, 0.00, 0.50), at +0.12 C/m². Of that, +0.09 comes from the electrons with the atoms held, and +0.03 from the atoms' shifts.", "A plate's most nearly longitudinal thickness vibration has a coupling k² of up to 0.6%, with the plate's normal along (x, y, z) = (−0.81, 0.00, 0.58). Along it, the static permittivity with the cell held is 10.5, and the stiffness against stretching is 29 GPa. A shear thickness vibration's k² is up to 0.7%, with the normal along (x, y, z) = (−0.61, 0.42, 0.68). Its motion is along (x, y, z) = (0.74, 0.46, −0.49), with an e of 0.11 C/m² in size and a stiffness at zero field of 18.5 GPa. The static permittivity along that normal is 11.7.", "In a film that its substrate holds in the plane, the transverse coefficient e₃₁,f, which is the charge on its faces for a stretch in the plane, is up to 0.24 C/m² in size, with the film's normal along (x, y, z) = (−0.17, 0.00, 0.99). With that normal, e₃₁,f is −0.24 C/m² for a stretch along (x, y, z) = (0.00, 1.00, 0.00), against +0.05 for one across that. Of the −0.24, −0.20 comes from the electrons with the atoms held, and −0.04 from the atoms' shifts. The harvesting figure e₃₁,f²/ε is up to 0.50 GPa, with the normal along (x, y, z) = (−0.33, 0.00, 0.94), where the film's relative permittivity is 12.9.", "In size, the largest longitudinal d is 5.1 pC/N, along (x, y, z) = (−0.75, 0.00, 0.66). The largest voltage coefficient g of a plate with electrodes on its faces, which is d over the free crystal's permittivity, both along its normal, is 54.0 mV m/N, along (x, y, z) = (−0.83, 0.00, 0.56). The largest shear coefficient of any cut is 5.5 pC/N in size, with the field along (x, y, z) = (−0.27, 0.67, 0.69), and the shear in a plane that contains the field. The hydrostatic coefficient, which is the polarisation that an equal pressure on all sides gives, is 3.6 pC/N in size.", "The remaining notes are on the crystal's structure and ground state.", "In r²SCAN+rVV10, a gap as narrow as this crystal's is often half the real one, or less."]}, "run_times": {"this_property": ["r²SCAN+rVV10 finite-difference Γ-point phonons with their ground state (6 atoms, 288 k-points): 2.1 min on 16 vCPUs (Intel Xeon).", "r²SCAN DFPT permittivity and Born charges with their ground state (6 atoms, 288 k-points, further k-points of its own for the field's response): 2.5 min on 16 vCPUs (Intel Xeon).", "r²SCAN+rVV10 single point with Berry-phase polarisation, 9 runs (6 atoms, 13×13×13 k-mesh): 31 s to 2.0 min each on 16 vCPUs (Intel Xeon), summing to 8.6 min.", "Together these used 3.5 vCPU-hours."]}}